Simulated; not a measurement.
{"formula": "IrSbSe", "space_group": "P2_13", "property": "point defect", "of": {"defect": "I on Se's site"}, "method": {"name": "r²SCAN supercell at one k-point, searched from several starting structures in PBEsol, corrected for its size, and set against HSE06's band edges", "program": "VASP 6.6.1, with our DFT code for the band edges and the permittivity, and pydefect 0.10.1 for the correction", "known_error": "Twenty donors' levels were 0.15 eV from measured ones on average, but the seven deeper than 0.1 eV were 0.4 off and the worst 1.4; formation energies were 0.5 eV off for Schottky and Frenkel pairs, nearly all in halides, and a like calculation of neutral oxygen vacancies was 0.8 eV off."}, "notes": ["Charges from +1 to −1 were calculated, in a supercell of 48 atoms whose images lie 10.8 Å apart. There, at one mean-value k-point, away from Γ, VASP relaxed eight defect structures with PBEsol, and then, with r²SCAN, the best at each charge that the defect held. A relaxation stops, often at its first step in the second functional, once it is predicted to gain under 4 meV more in the first or 8 meV in the second, and that gain is counted. One that runs out of steps may have up to 50 meV left. The size correction (after Kumagai and Oba) uses a static permittivity of 20.", "I₂ is taken as no richer than at 1000 K and 1 bar, and all else is at 0 K.", "Only the nearest neighbours are listed, so longer bonds may be left out.", "The remaining notes are on the crystal's structure and ground state.", "The gap in r²SCAN is typically 20 to 30% too narrow, by our tests."], "caution": "Some of these results are doubtful; see the notes after them.", "structure": {"cell": {"a": 6.229}, "sites": [["Ir", "4a", 0.254, 0.254, 0.254], ["Sb", "4a", 0.626, 0.626, 0.626], ["Se", "4a", 0.8703, 0.8703, 0.8703]], "relaxed_in": "r²SCAN", "starting_structure": "a calculated one from the Materials Project"}, "values": {"host_band_gap_eV": 1.91, "stable_charges": [1, 0], "further_charges_may_be_stable": true, "transition_levels": [{"charges": "+1/0", "above_valence_band_eV": 1.87, "below_conduction_band_eV": 0.04, "kind": "shallow donor"}], "formation_energy_with_fermi_level_at_valence_band_top_eV": {"+1": 0.81, "0": 2.67}, "formation_energy_with_fermi_level_in_mid_gap_eV": 1.76, "growth_for_these_energies": {"favours_the_defect": "most", "chemical_potentials_from_elements_at_0_K_eV": {"I": -1.06, "Se": -0.98}, "in_equilibrium_with": ["I₂ gas at 1000 K and 1 bar", "elemental Ir", "solid IrSb₂ from the Materials Project"]}}, "ground_state": {"method": "r²SCAN", "program": "our DFT code", "energy_above_hull_meV_per_atom": 0, "magnetic_order": "none"}, "notes_on_the_results": {"notes": ["Aligned by the mean electrostatic potential, HSE06's valence-band top lies 0.27 eV below r²SCAN's, and its conduction-band bottom 0.17 eV above r²SCAN's, whose gap is 1.47 eV with the supercell's settings. These values leave out spin–orbit coupling, which narrows the ground state's gap by 0.07 eV. Unless it is said below, a deep level stays put while those edges move, so its depth changes by that edge's shift.", "The level (+1/0) is shallow: no deeper state of its electron was found by a search that began in PBEsol, and a hydrogen-like model with a calculated band mass of 1.2 free-electron masses binds it by roughly 0.04 eV.", "At a charge of +1, it has 3 Ir at 2.64 Å and 1 Sb at 2.83 Å, where Se had 3 Ir at 2.57 Å and 1 Sb at 2.64 Å.", "This method can miss carriers that trap themselves on low-spin Co in its oxides, so it may miss one on Ir here, and a shallow level may in truth be deep. At a charge of −1 the extra electrons spread widely from each of the search's usual starting structures that settled in PBEsol, whose conduction band lies too low. A DX centre isn't ruled out.", "These further numbers aren't settled. A state at a charge of 0 isn't counted, since some of the charge is in a band. If it is counted, then by r²SCAN's own states, at +1, 0 and −1, (+1/0) lies 0.07 eV below the conduction-band bottom. A carrier in a wide orbital is counted from its band edge there, and moves with it from r²SCAN to HSE06. The energy of so spread an electron depends on the cell. At its one k-point, the perfect crystal's lowest empty level lies 0.07 eV above the conduction-band bottom.", "With the Fermi level at the valence-band top, the formation energy is 4.58 eV at a charge of −1. By these runs that charge is never stable, and in a larger cell the defect may not keep it.", "Another form of this crystal is 2 meV per atom lower, so this one may be unstable to a distortion that this supercell can't hold."]}, "run_times": {"this_property": ["Our DFT code, r²SCAN single point (12 atoms, 54 k-points): 10 s on 4 vCPUs (AMD EPYC).", "Our DFT code, HSE06 single point with band energies (12 atoms, 54 k-points, bands at 4 k-points): 95 s on 16 vCPUs (AMD EPYC).", "Our DFT code, r²SCAN single point with band energies (12 atoms, 5×5×5 k-mesh, bands at 4 k-points): 13 s on 4 vCPUs (AMD EPYC).", "Our DFT code, r²SCAN DFPT Γ-point phonons, permittivity and Born charges with their ground state (12 atoms, 54 k-points, further k-points of its own for the field's response): 41 s on 16 vCPUs (AMD EPYC).", "pydefect, finite-size charge corrections, 8 runs: 2 to 3 s each on 4 vCPUs, summing to 18 s.", "Its runs, timed or not, include those on the perfect crystal, and any on an element, but not those behind its hull of competing phases."]}}